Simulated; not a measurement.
{"formula": "FeNi2Au", "space_group": "I4/mmm", "property": "Bader charges", "method": {"name": "r²SCAN, with Bader's analysis of the density", "program": "our DFT code", "known_error": "In our tests on over 100 crystals, our DFT code's and VASP's mean charges of an element differed by 0.01 e in the median, and by about 0.3 e at most, in perchlorates, where our DFT code's match a calculation with all the electrons."}, "notes": ["A Bader charge is not an oxidation state: in a salt it's usually smaller, and in an alloy it also counts how the atoms share the space.", "Our own script averages the atoms' charges, and gives any maximum of the density on a bond between two like atoms of a non-metal or metalloid to those atoms.", "Electrons between the atoms, as in an electride, count as an atom's unless the density has a maximum there.", "The values leave out spin–orbit coupling.", "The remaining notes are on the crystal's structure and ground state.", "r²SCAN puts the magnetic metals Cr, Fe and Co too low in energy beside many of their compounds, so one that has been made can seem unstable, most of all where that element is among its competing phases.", "r²SCAN can give a metal moments that are too large, or that the real one lacks, and can choose the wrong order."], "structure": {"cell": {"a": 3.766, "c": 7.136}, "sites": [["Fe", "2a", 0, 0, 0], ["Ni", "4d", 0, 0.5, 0.25], ["Au", "2b", 0, 0, 0.5]], "relaxed_in": "r²SCAN", "starting_structure": "a calculated one from the Alexandria database"}, "values": {"mean_charges_e": {"Fe": 0.67, "Ni": 0.03, "Au": -0.74}, "mean_basin_volumes_Å3": {"Fe": 10.5, "Ni": 11.3, "Au": 17.6}}, "ground_state": {"method": "r²SCAN", "program": "our DFT code", "energy_above_hull_meV_per_atom": 94, "magnetic_order": "ferromagnetic"}, "run_times": {"this_property": ["Our DFT code, r²SCAN single point with Bader charges (4 atoms, 4,500 k-points, spin-polarised): 2.7 min on 4 vCPUs (Intel Xeon)."]}}